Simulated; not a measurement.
{"formula": "Rb2CaGeBr6", "space_group": "Fm-3m", "property": "spin–orbit splittings at the band edges", "method": {"name": "r²SCAN with spin–orbit coupling", "program": "dft", "known_error": "In our tests on 11 semiconductors with no atom heavier than tellurium, r²SCAN's split-off energies were typically 5% under the measured ones (in Carrier and Wei, arXiv:cond-mat/0403409), while its gaps are usually too narrow, and its spin splittings have had only one test against measurement (Sakano et al., arXiv:1205.3005)."}, "notes": ["The bands, and so the gap, were made self-consistent with spin–orbit coupling, with no atom moved.", "The crystal has an inversion, which with time reversal keeps every level twofold, so no band's spins are split.", "The remaining notes are on the crystal's structure and ground state.", "The gap of a halide in r²SCAN+rVV10 is typically 25 to 35% too narrow, by our tests."], "values": {"r²SCAN_gap_without_the_coupling_eV": 3.56, "r²SCAN_gap_with_the_coupling_eV": 3.52, "valence_top_at": "L", "conduction_bottom_at": "L", "valence_spin_splitting_meV": 0, "valence_spin_splitting_coefficient_α_eV_Å": 0, "conduction_spin_splitting_meV": 0, "conduction_spin_splitting_coefficient_α_eV_Å": 0}, "structure": {"cell": {"a": 11.128}, "sites": [["Rb", "8c", 0.25, 0.25, 0.25], ["Ca", "4a", 0, 0, 0], ["Ge", "4b", 0.5, 0.5, 0.5], ["Br", "24e", 0.2532, 0, 0]], "relaxed_in": "r²SCAN+rVV10", "starting_structure": "a calculated one from the Alexandria database"}, "ground_state": {"method": "r²SCAN+rVV10", "program": "dft", "energy_above_hull_meV_per_atom": 57, "magnetic_order": "none"}, "notes_on_the_results": {"notes": ["Without the coupling, neither edge is a threefold level that lies clear of the other bands, so no split-off energy is given."]}, "run_times": {"this_property": ["r²SCAN single point, 2 runs (10 atoms): 7 s (5×5×5 k-mesh) and 8 s (3×3×3 k-mesh) on 4 vCPUs (Intel Xeon).", "r²SCAN single point with band energies, 2 runs (10 atoms, 3×3×3 k-mesh): 6 s (bands at 3 k-points) and 14 s (bands at 22 k-points) on 4 vCPUs (Intel Xeon).", "r²SCAN+SOC single point with band energies (10 atoms, 3×3×3 k-mesh, with a search for the band edges over many further k-points): 10 s on 16 vCPUs (Intel Xeon).", "Together these used 5.0 vCPU-minutes."]}}